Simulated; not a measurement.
{"formula": "Pt(NH3)2Cl2", "space_group": "P4/mnc", "property": "relaxed structure and formation energy", "method": {"name": "r²SCAN+rVV10", "program": "dft", "known_error": "On molecular and organic crystals with hydrogen in our tests, none with a Hubbard U, it put 14 formation energies 0.1 eV per atom below their measured enthalpies, and made volumes 5% too small, on average. Its competing phases and elements may have used any of our builds. Put on one zero, their energies agreed within 0.13 meV per atom in nine of ten, but about one magnetic run in fifty ended in another state."}, "notes": ["The values with spin–orbit coupling rest on a further run, with no atom moved. All the others leave it out.", "The hull is built from a list of measured and predicted phases of these elements, in the same method. Most of those were relaxed by a learned potential and then loosely by DFT, which in a few left the potential's cell as it was.", "In our tests the cohesive energies of 22 transition metals missed by 0.4 eV per atom on average, and a compound carries its elements' errors in proportion.", "The formation energy leaves out zero-point energy, which matters with so much hydrogen, and in our tests those of compounds rich in N–H bonds lay 0.06 to 0.19 eV per atom below their measured enthalpies.", "The cohesive energy is relative to free atoms, and not to free molecules.", "A label such as Pt1 counts that element's sites, in the structure's order.", "The formation energy is relative to fcc Pt, N₂ molecules, H₂ molecules and Cl₂ molecules."], "caution": "Some of these results are doubtful; see the notes after them.", "values": {"formation_energy_eV_per_atom": -0.567, "energy_above_hull_meV_per_atom": 62, "cohesive_energy_eV_per_atom": 3.51, "band_gap_eV": 0.55, "gap_is_direct": false, "least_direct_gap_eV": 0.56, "density_g_per_cm3": 3.93, "volume_Å3_per_atom": 11.51, "magnetic_order": "none", "formation_energy_with_spin_orbit_eV_per_atom": -0.563, "band_gap_with_spin_orbit_eV": 0.52, "least_direct_gap_with_spin_orbit_eV": 0.54, "dimensions_of_bonding": 0, "is_polar": false, "nearest_neighbours_Å": {"N–H": 1.02, "Pt–N": 2.05, "Pt–Cl": 2.33}, "neighbours": {"Pt1": "4 N at 2.05 Å [PtN₄ square]", "Pt2": "4 Cl at 2.33 Å [PtCl₄ square]", "N": "3 H at 1.02 Å and 1 Pt at 2.05 Å", "H1": "1 N at 1.02 Å, facing 1 Cl at 2.44 Å (N–H···Cl 174°)", "H2": "1 N at 1.02 Å, facing 1 Cl at 2.84 Å (N–H···Cl 110°)", "Cl": "1 Pt at 2.33 Å"}, "shortest_distances_of_other_pairs_Å": {"Pt–Pt": 3.13}, "lowest_mixture_of_other_formulas": [{"formula": "NH4Cl", "space_group": "P-43m", "share_of_atoms": 0.682, "formation_energy_eV_per_atom": -0.706, "structure_is_from": "the Materials Project"}, {"formula": "(NH4)2PtCl6", "space_group": "P2_1/c", "share_of_atoms": 0.193, "formation_energy_eV_per_atom": -0.754, "structure_is_by_analogy": true}, {"formula": "Pt", "share_of_atoms": 0.08}, {"formula": "N2", "space_group": "P4_2/mnm", "share_of_atoms": 0.045, "formation_energy_eV_per_atom": -0.047, "structure_is_from": "the Materials Project"}], "energy_above_that_mixture_meV_per_atom": 62}, "measured": ["Measured at 293 K: a = 8.978 Å and c = 6.458 Å (Richardson et al., Physical Chemistry Chemical Physics, 2020; COD 7240937). The relaxed volume is 2.7% smaller. In the measured cell, the relaxed fractional coordinates put every atom but H within 0.03 Å of its measured place, and every H within 0.14 Å. A measured place of H is often rough, above all where it was found with X-rays, which hardly see H and put it too near the atom that it is bonded to.", "Measured on Pt(NH3)2Cl2 (cis, P-1): density 3.738 g/cm³.", "Measured on Pt(NH3)2Cl2 (P-1): density 3.74 g/cm³ (cis isomer).", "Measured on Pt(NH3)2Cl2 (P-1): formation enthalpy -467.4 kJ/mol (298 K, cis isomer).", "Measured: volume 11.83 Å³/atom (293 K, diffraction)."], "structure": {"cell": {"a": 8.992, "c": 6.266}, "sites": [["Pt", "2a", 0, 0, 0], ["Pt", "2b", 0, 0, 0.5], ["N", "8h", 0.0646, 0.2181, 0], ["H", "8h", 0.0226, 0.7093, 0], ["H", "16i", 0.127, 0.2414, 0.1311], ["Cl", "8h", 0.2471, 0.5564, 0]], "relaxed_in": "r²SCAN+rVV10", "before_relaxation": {"source": "a measured one from the Crystallography Open Database", "space_group": "P4/mnc", "cell": {"a": 8.978, "c": 6.458}, "sites": [["Pt", "2a", 0, 0, 0], ["Pt", "2b", 0, 0, 0.5], ["N", "8h", 0.0655, 0.2208, 0], ["H", "8h", 0.0145, 0.7207, 0], ["H", "16i", 0.1198, 0.239, 0.1125], ["Cl", "8h", 0.2467, 0.5567, 0]]}}, "notes_on_the_results": {"notes": ["DFT reaches this structure both by itself and after a learned potential has taken the relaxation's first steps. No distortion of lower symmetry was looked for, except any that an order of spins or orbitals brings, so the crystal may be unstable against one.", "With a gap as narrow as this crystal's, r²SCAN+rVV10 can put the wrong valley lowest, as it does in Ge.", "The strongest bonds, judged by their lengths, form separate PtN₄H₁₂ and PtCl₄ groups, and the shortest contact between those is H–H at 2.24 Å. That joins two of one kind of part, and not parts of different kinds. Between atoms other than H it is Pt–Pt at 3.13 Å.", "No other structure of this formula was found to lie lower.", "No moments survive from a start with parallel spins.", "The band gap is indirect, from M to Γ. The least direct gap lies at Γ.", "In our tests on crystals of molecules, so narrow a gap in r²SCAN+rVV10 was typically 25 to 40% narrower than HSE06's."]}, "run_times": {"relaxation_and_ground_state": ["The learned potential PET-MAD, first guess at the structure, which DFT may not use (44 atoms): 28 s on 4 vCPUs (AMD EPYC).", "r²SCAN+rVV10 single point, 4 runs (44 atoms): from 9 s (16 k-points, spin-polarised) to 16 s (128 k-points) on 16 vCPUs (Intel Xeon), summing to 53 s.", "r²SCAN+rVV10 single point (44 atoms, 24 k-points): 34 s on 4 vCPUs (Intel Xeon).", "r²SCAN+rVV10 relaxation, 5 runs (44 atoms): from 9 s (72 k-points, 2 steps) to 47 s (72 k-points, 13 steps) on 16 vCPUs (Intel Xeon), summing to 1.9 min.", "r²SCAN+rVV10 single point with band energies, 2 runs (44 atoms, 54 k-points): 19 s (bands at 20 k-points) and 22 s (bands at 55 k-points) on 16 vCPUs (Intel Xeon).", "r²SCAN+rVV10+SOC single point with band energies (44 atoms, 24 k-points, bands at 11 k-points): 27 s on 16 vCPUs (Intel Xeon).", "Together these used 67 vCPU-minutes."]}}